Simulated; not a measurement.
{"formula": "Ba3InRuIrO9", "space_group": "P6_3mc", "property": "phonon spectrum", "method": {"name": "harmonic phonons by finite displacements in r²SCAN", "program": "The DFT code for the forces and phonopy 4.13 for the interpolation, with our own scripts for the force constants and sums", "known_error": "In our tests of r²SCAN on magnetic insulators, mostly with a U, the highest optical frequency at Γ, without any longitudinal shift, was typically 1% from the measured one and at worst 35% (17 crystals), and the entropy, which lacks the spins' part, up to 22% too low (4)."}, "notes": ["The force constants are from frozen waves at 6 distinct wavevectors, on a superlattice that is at least 11 Å across.", "Its magnetic state has less symmetry than its space group, as has any distortion that comes with it, which can split modes, and where it makes two kinds of one named point, the softer is listed.", "The sums over the modes are given whether or not the crystal survives to each temperature, and leave out anharmonicity, thermal expansion and the spins' part.", "An instability between the calculated wavevectors could be missed, as could a weak one to a uniform strain.", "The Debye temperature is that of a Debye spectrum with the same mean frequency, and can lie far from the usual one, which rests on the sound waves.", "The dispersion's lines are in the reciprocal axes of the conventional cell, and run from Γ up to the wave that doubles the primitive cell. A point with * is interpolated, which is least sure for the lowest branches, and can make a real mode imaginary. The moments make some equivalent directions unlike. Each line is only one of those, and its indices don't say which. Without the LO–TO splitting, its longitudinal modes may be too low at ζ = 0, and any interpolated point is less sure.", "The values leave out spin–orbit coupling.", "The remaining notes are on the crystal's structure and ground state.", "The magnetic orders were compared without spin–orbit coupling, which is strong on Ru, and can change which is lowest.", "r²SCAN can choose the wrong magnetic order, or give one to a crystal that really has none."], "caution": "Some of these results are doubtful; see the notes after them.", "structure": {"cell": {"a": 5.83, "c": 14.35}, "sites": [["Ba", "2a", 0, 0, 0], ["Ba", "2b", "1/3", "2/3", 0.1581], ["Ba", "2b", "1/3", "2/3", 0.8347], ["In", "2a", 0, 0, 0.2486], ["Ru", "2b", "1/3", "2/3", 0.4106], ["Ir", "2b", "1/3", "2/3", 0.5851], ["O", "6c", 0.1737, 0.8263, 0.3353], ["O", "6c", 0.1735, 0.8265, 0.6658], ["O", "6c", 0.4892, 0.5108, 0.4965]], "relaxed_in": "r²SCAN", "starting_structure": "a calculated one from the Materials Project"}, "values": {"has_imaginary_modes": false, "highest_frequency_cm-1": 776, "optical_frequencies_at_gamma_cm-1": [48, 49, 49, 56, 59, 65, 65, 84, 85, 88, 93, 96, 96, 97, 98, 100, 102, 104, 107, 107, 110, 110, 112, 113, 115, 115, 132, 134, 135, 148, 150, 155, 157, 185, 189, 190, 202, 203, 209, 216, 218, 229, 230, 234, 244, 245, 263, 264, 264, 276, 277, 301, 305, 306, 306, 308, 327, 329, 331, 333, 335, 348, 353, 414, 415, 418, 422, 461, 474, 520, 523, 525, 529, 567, 567, 583, 584, 596, 603, 607, 616, 616, 619, 639, 696, 771, 775], "frequencies_at_zone_boundary_cm-1": {"A": [24, 24, 25, 25, 61, 61, 65, 65, 67, 67, 76, 76, 87, 87, 95, 95, 96, 96, 96, 96, 107, 107, 107, 107, 116, 116, 116, 116, 117, 117, 140, 140, 142, 142, 174, 174, 190, 190, 195, 195, 195, 195, 221, 221, 223, 223, 254, 254, 256, 256, 257, 257, 276, 276, 305, 305, 307, 307, 325, 325, 331, 331, 333, 333, 351, 351, 415, 415, 420, 420, 474, 474, 522, 522, 527, 527, 572, 572, 574, 574, 608, 608, 613, 613, 619, 619, 691, 691, 773, 773], "M": [69, 72, 73, 74, 76, 80, 81, 85, 85, 85, 90, 93, 94, 96, 96, 99, 101, 103, 104, 105, 108, 112, 112, 120, 126, 128, 132, 141, 151, 156, 172, 173, 174, 174, 187, 189, 191, 191, 205, 206, 209, 210, 221, 225, 230, 235, 238, 241, 244, 254, 276, 281, 289, 293, 295, 300, 300, 302, 323, 324, 336, 340, 342, 344, 363, 364, 418, 420, 428, 431, 439, 453, 519, 525, 536, 547, 565, 582, 590, 590, 600, 609, 614, 619, 623, 636, 661, 703, 742, 755], "L": [71, 71, 76, 76, 76, 76, 82, 82, 85, 85, 94, 94, 94, 94, 95, 95, 96, 96, 100, 100, 115, 115, 122, 122, 127, 127, 138, 138, 157, 157, 160, 160, 176, 176, 185, 185, 193, 193, 204, 204, 213, 213, 226, 226, 226, 226, 243, 243, 250, 250, 276, 276, 293, 293, 298, 298, 299, 299, 323, 323, 338, 338, 343, 343, 363, 363, 415, 415, 431, 431, 450, 450, 517, 517, 544, 544, 570, 570, 601, 601, 605, 605, 606, 606, 622, 622, 682, 682, 750, 750]}, "dispersion_cm-1": {"(ζ, 0, 0)": {"ζ = 0": [0, 0, 0, 48, 49, 49, 56, 59, 65, 65, 84, 85, 88, 93, 96, 96, 97, 98, 100, 102, 104, 107, 107, 110, 110, 112, 113, 115, 115, 132, 134, 135, 148, 150, 155, 157, 185, 189, 189, 202, 203, 209, 216, 218, 229, 230, 234, 244, 245, 263, 264, 264, 276, 277, 301, 305, 306, 306, 308, 327, 329, 331, 333, 335, 348, 353, 414, 415, 418, 422, 461, 474, 520, 523, 525, 529, 567, 567, 583, 584, 596, 603, 607, 615, 616, 619, 639, 696, 771, 775], "ζ = 1/4*": [39, 49, 64, 71, 73, 74, 79, 80, 81, 86, 88, 90, 91, 97, 97, 100, 100, 101, 101, 102, 103, 107, 110, 114, 115, 117, 123, 128, 132, 141, 145, 149, 154, 171, 179, 182, 190, 191, 194, 201, 203, 204, 216, 224, 230, 231, 242, 245, 249, 259, 266, 277, 285, 286, 288, 301, 303, 306, 327, 327, 329, 330, 334, 340, 352, 359, 417, 418, 422, 423, 449, 466, 522, 525, 532, 555, 566, 566, 573, 583, 600, 602, 610, 617, 620, 629, 660, 689, 757, 769], "ζ = 1/2": [69, 72, 73, 74, 76, 80, 81, 85, 85, 85, 90, 93, 94, 96, 96, 99, 101, 103, 104, 105, 108, 112, 112, 120, 126, 128, 132, 141, 151, 156, 172, 173, 174, 174, 187, 189, 191, 191, 205, 206, 209, 210, 221, 225, 230, 235, 238, 241, 244, 254, 276, 281, 289, 293, 295, 300, 300, 302, 323, 324, 336, 340, 342, 344, 363, 364, 418, 420, 428, 431, 439, 453, 519, 525, 536, 547, 565, 582, 590, 590, 600, 609, 614, 619, 623, 636, 661, 703, 742, 755]}, "(ζ, ζ, 0)": {"ζ = 0": [0, 0, 0, 48, 49, 49, 56, 59, 65, 65, 84, 85, 88, 93, 96, 96, 97, 98, 100, 102, 104, 107, 107, 110, 110, 112, 113, 115, 115, 132, 134, 135, 148, 150, 155, 157, 185, 189, 189, 202, 203, 209, 216, 218, 229, 230, 234, 244, 245, 263, 264, 264, 276, 277, 301, 305, 306, 306, 308, 327, 329, 331, 333, 335, 348, 353, 414, 415, 418, 422, 461, 474, 520, 523, 525, 529, 567, 567, 583, 584, 596, 603, 607, 615, 616, 619, 639, 696, 771, 775], "ζ = 1/3*": [71, 71, 75, 75, 78, 79, 79, 87, 91, 91, 92, 92, 94, 95, 101, 101, 101, 102, 108, 108, 109, 116, 125, 125, 145, 145, 146, 146, 150, 155, 169, 169, 171, 173, 181, 181, 189, 190, 198, 209, 214, 215, 220, 222, 228, 229, 233, 247, 254, 271, 276, 276, 282, 283, 299, 300, 302, 302, 325, 326, 341, 342, 347, 347, 359, 360, 418, 421, 432, 432, 442, 442, 522, 525, 550, 552, 572, 573, 580, 580, 590, 609, 624, 624, 627, 627, 684, 687, 741, 753], "ζ = 1/2": [69, 72, 73, 74, 76, 80, 81, 85, 85, 85, 90, 93, 94, 96, 96, 99, 101, 103, 104, 105, 108, 112, 112, 120, 126, 128, 132, 141, 151, 156, 172, 173, 174, 174, 187, 189, 191, 191, 205, 206, 209, 210, 221, 225, 230, 235, 238, 241, 244, 254, 276, 281, 289, 293, 295, 300, 300, 302, 323, 324, 336, 340, 342, 344, 363, 364, 418, 420, 428, 431, 439, 453, 519, 525, 536, 547, 565, 582, 590, 590, 600, 609, 614, 619, 623, 636, 661, 703, 742, 755]}, "(0, 0, ζ)": {"ζ = 0": [0, 0, 0, 48, 49, 49, 56, 59, 65, 65, 84, 85, 88, 93, 96, 96, 97, 98, 100, 102, 104, 107, 107, 110, 110, 112, 113, 115, 115, 132, 134, 135, 148, 150, 155, 157, 185, 189, 189, 202, 203, 209, 216, 218, 229, 230, 234, 244, 245, 263, 264, 264, 276, 277, 301, 305, 306, 306, 308, 327, 329, 331, 333, 335, 348, 353, 414, 415, 418, 422, 461, 474, 520, 523, 525, 529, 567, 567, 583, 584, 596, 603, 607, 615, 616, 619, 639, 696, 771, 775], "ζ = 1/4*": [10, 10, 32, 40, 40, 57, 59, 62, 67, 68, 80, 86, 86, 94, 95, 96, 96, 96, 98, 99, 107, 107, 107, 109, 109, 115, 115, 115, 116, 122, 136, 137, 145, 148, 163, 171, 182, 190, 191, 200, 201, 204, 217, 220, 225, 227, 243, 249, 249, 261, 262, 262, 276, 277, 305, 306, 306, 308, 311, 328, 330, 332, 333, 334, 349, 352, 414, 415, 419, 422, 466, 475, 521, 523, 526, 529, 568, 569, 578, 580, 601, 607, 614, 614, 616, 618, 655, 700, 772, 775], "ζ = 1/2": [24, 24, 25, 25, 61, 61, 65, 65, 67, 67, 76, 76, 87, 87, 95, 95, 96, 96, 96, 96, 107, 107, 107, 107, 116, 116, 116, 116, 117, 117, 140, 140, 142, 142, 174, 174, 190, 190, 195, 195, 195, 195, 221, 221, 223, 223, 254, 254, 256, 256, 257, 257, 276, 276, 305, 305, 307, 307, 325, 325, 331, 331, 333, 333, 351, 351, 415, 415, 420, 420, 474, 474, 522, 522, 527, 527, 572, 572, 574, 574, 608, 608, 613, 613, 619, 619, 691, 691, 773, 773]}}, "density_of_states": {"bin_width_cm-1": 40, "percent_of_modes": [0, 8, 19, 8, 8, 9, 5, 7, 8, 1, 5, 2, 0, 4, 5, 6, 1, 1, 1, 1]}, "mean_frequency_cm-1": 286, "mean_frequency_by_element_cm-1": {"Ba": 95, "In": 187, "Ru": 262, "Ir": 189, "O": 373}, "debye_temperature_of_the_mean_frequency_K": 548, "widest_gap_cm-1": 50, "branch_groups": [{"branches": 66, "range_cm-1": [0, 364], "kinetic_energy_percent": {"O": 48, "Ba": 27}}, {"branches": 4, "range_cm-1": [414, 432], "kinetic_energy_percent": {"O": 96}}, {"branches": 2, "range_cm-1": [439, 475], "kinetic_energy_percent": {"O": 85}}, {"branches": 4, "range_cm-1": [511, 555], "kinetic_energy_percent": {"O": 91}}, {"branches": 12, "range_cm-1": [565, 703], "kinetic_energy_percent": {"O": 95}}, {"branches": 2, "range_cm-1": [741, 776], "kinetic_energy_percent": {"O": 96}}], "zero_point_energy_meV_per_atom": 53.1, "vibrational_free_energy_meV_per_atom": {"50 K": 53, "100 K": 50, "200 K": 36, "298 K": 14, "600 K": -93, "1000 K": -291}, "vibrational_entropy_J_per_K_mol_atoms": {"50 K": 2.4, "100 K": 8.0, "200 K": 17.9, "298 K": 25.6, "600 K": 41.2, "1000 K": 53.5}, "isochoric_heat_capacity_J_per_K_mol_atoms": {"50 K": 5.1, "100 K": 11.1, "200 K": 17.6, "298 K": 20.6, "600 K": 23.6, "1000 K": 24.4}, "isochoric_specific_heat_at_298_K_J_per_g_K": 0.321, "mean_on_site_force_constant_N_per_m": {"Ba": 82, "In": 269, "Ru": 536, "Ir": 607, "O": 164}, "rms_displacement_along_one_axis_at_298_K_Å": {"Ba": 0.086, "In": 0.059, "Ru": 0.058, "Ir": 0.057, "O": 0.102}, "rms_displacement_along_one_axis_at_0_K_Å": {"Ba": 0.037, "In": 0.03, "Ru": 0.03, "Ir": 0.026, "O": 0.063}, "rms_displacement_by_axis_at_298_K_Å": {"Ba": {"c": 0.091, "perpendicular to c": 0.083}, "In": {"c": 0.059, "perpendicular to c": 0.059}, "Ru": {"c": 0.057, "perpendicular to c": 0.058}, "Ir": {"c": 0.056, "perpendicular to c": 0.058}, "O": {"c": 0.1, "perpendicular to c": 0.103}}}, "ground_state": {"method": "r²SCAN", "program": "dft", "energy_above_hull_meV_per_atom": 10, "magnetic_order": "antiferromagnetic"}, "notes_on_the_results": {"notes": ["Those differ slightly, which adds to the error of any difference between the runs, and can by itself fail a check.", "No Born charges could be had, so the LO–TO splitting is left out near Γ, and the top of each band of modes may be too low. So may the highest frequency, and any gap between the bands may be too wide or not be real.", "The zone's boundary is listed only where a wave doubles the cell. The softest mode there has 39% of its kinetic energy on Ba, 22% on O, 18% on Ir and 12% on In, and moves the atoms mostly perpendicular to c. O moves furthest.", "The forces are those of its calculated antiferromagnetic order at 0 K.", "The remaining notes are on the crystal's structure and ground state.", "The ground state's band edges weren't searched for again with spin–orbit coupling, so its gap with that may be too wide.", "Without a U, the gap in r²SCAN of a compound with moments on an open d shell can be several times too narrow."]}, "run_times": {"this_property": ["r²SCAN single point, 226 runs (spin-polarised): from 92 s (60 atoms, 64 k-points) to 6.8 min (120 atoms, 32 k-points) on 16 vCPUs (AMD EPYC), summing to 16 h.", "PBEsol+U single point, 6 runs (60 atoms, 12 k-points, spin-polarised): 16 to 21 s each on 16 vCPUs (AMD EPYC), summing to 1.9 min.", "PBEsol+U search for the lowest filling of the orbitals (60 atoms, 4 k-points, spin-polarised, light settings): 2.6 min on 16 vCPUs (AMD EPYC).", "PBEsol+U relaxation, 2 runs (60 atoms, 48 k-points, spin-polarised, 16 steps): 6.7 to 6.8 min each on 16 vCPUs (AMD EPYC).", "PBEsol+U single point (60 atoms, 120 k-points, spin-polarised): 11 min on 16 vCPUs (AMD EPYC).", "PBEsol+U single point with band energies (60 atoms, 120 k-points, bands at 90 k-points, spin-polarised): 5.2 min on 16 vCPUs (AMD EPYC).", "phonopy, phonon spectrum and thermal properties from given force constants (30 atoms): 3 s on 4 vCPUs (AMD EPYC).", "phonopy, phonon density of states from given force constants (30 atoms): 2 s on 4 vCPUs (AMD EPYC).", "phonopy, phonon dispersion from given force constants (30 atoms): 1 s on 4 vCPUs (AMD EPYC).", "Together these used 264 vCPU-hours."]}}